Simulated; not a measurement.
{"formula": "HfZrAu4", "space_group": "P4/mmm", "property": "relaxed structure and formation energy", "method": {"name": "r²SCAN", "program": "our DFT code", "known_error": "On alloys and other crystals with few anions or none in our tests, it missed measured formation enthalpies by 0.05 eV per atom and volumes by 1.5% on average. Its competing phases and elements may have used any of our builds. Put on one zero, their energies agreed within 0.13 meV per atom in nine of ten, but about one magnetic run in fifty ended in another state."}, "notes": ["A learned potential took the relaxation's first steps, and DFT finished it. No distortion of lower symmetry was looked for, except any that an order of spins or orbitals brings, so the crystal may be unstable against one.", "The values with spin–orbit coupling rest on a further run, with no atom moved and the spins started along c. All the others leave it out. In our tests on six compounds, our DFT code and VASP differed by 0.01 eV per atom on average in the coupling's effect on the formation energy.", "The hull is built from a list of measured and predicted phases of these elements, in the same method. Most of those were relaxed by a learned potential and then loosely by DFT, which in a few left the potential's cell as it was.", "In our tests the cohesive energies of 22 transition metals missed by 0.4 eV per atom on average, and a compound carries its elements' errors in proportion.", "The states at the Fermi level are averaged over about 0.1 eV.", "A label such as Au1 counts that element's sites, in the structure's order.", "The formation energy is relative to hcp Hf, ω-Zr (lower in r²SCAN than its usual form) and fcc Au.", "Our list of phases has no other structure of this formula, so none was compared."], "caution": "Some of these results are doubtful; see the notes after them.", "structure": {"cell": {"a": 3.563, "c": 8.772}, "sites": [["Hf", "1a", 0, 0, 0], ["Zr", "1d", 0.5, 0.5, 0.5], ["Au", "2g", 0, 0, 0.3297], ["Au", "2h", 0.5, 0.5, 0.1653]], "relaxed_in": "r²SCAN", "before_relaxation": {"source": "a calculated one from the Alexandria database", "space_group": "P4/mmm", "cell": {"a": 3.582, "c": 8.87}, "sites": [["Hf", "1a", 0, 0, 0], ["Zr", "1d", 0.5, 0.5, 0.5], ["Au", "2g", 0, 0, 0.3297], ["Au", "2h", 0.5, 0.5, 0.1646]]}}, "values": {"formation_energy_eV_per_atom": -0.617, "energy_above_hull_meV_per_atom": 0, "cohesive_energy_eV_per_atom": 4.91, "band_gap_eV": 0.0, "states_at_fermi_level_per_eV_per_atom": 0.39, "unenhanced_sommerfeld_coefficient_mJ_per_K2_per_mol_of_atoms": 0.91, "density_g_per_cm3": 15.77, "volume_Å3_per_atom": 18.56, "magnetic_order": "ferromagnetic", "kind_of_order_is_decided_in_this_method": false, "net_moment_μB_per_formula_unit": 0.19, "formation_energy_with_spin_orbit_eV_per_atom": -0.65, "band_gap_with_spin_orbit_eV": 0.0, "states_at_fermi_level_with_spin_orbit_per_eV_per_atom": 0.42, "dimensions_of_bonding": 3, "is_polar": false, "nearest_neighbours_Å": {"Hf–Au": 2.89, "Au–Au": 2.9, "Zr–Au": 2.93}, "neighbours": {"Hf": "10 Au (2 at 2.89 and 8 at 2.91 Å) and 4 Hf at 3.56 Å", "Zr": "10 Au (8 at 2.93 and 2 at 2.94 Å) and 4 Zr at 3.56 Å", "Au1": "1 Hf at 2.89 Å, 5 Au (4 at 2.90 and 1 at 2.99 Å) and 4 Zr at 2.93 Å", "Au2": "5 Au at 2.90 Å, 4 Hf at 2.91 Å and 1 Zr at 2.94 Å"}, "lowest_mixture_of_other_formulas": [{"formula": "HfAu2", "space_group": "I4/mmm", "share_of_atoms": 0.5, "formation_energy_eV_per_atom": -0.596, "structure_is_from": "the Materials Project"}, {"formula": "ZrAu2", "space_group": "I4/mmm", "share_of_atoms": 0.5, "formation_energy_eV_per_atom": -0.637, "structure_is_from": "the Materials Project"}], "energy_above_that_mixture_meV_per_atom": 0}, "notes_on_the_results": {"notes": ["In a separate calculation of its elastic constants at 0 K, a strain lowered the structure's energy, so it came out mechanically unstable. These values are for it undistorted.", "The magnetic order is undecided, since the lowest states are too close to rank with confidence. DFT often gives a metal weak moments that the real one lacks, so this one's may not be real."]}, "run_times": {"relaxation_and_ground_state": ["The learned potential PET-MAD, first guess at the structure, which DFT may not use (6 atoms): 16 s on 4 vCPUs (AMD EPYC).", "Our DFT code, r²SCAN single point, 10 runs: from 9 s (6 atoms, 384 k-points, light settings) to 71 s (12 atoms, 192 k-points, spin-polarised, light settings) on 4 vCPUs (AMD EPYC), summing to 5.1 min.", "Our DFT code, r²SCAN single point, 4 runs (spin-polarised): from 17 s (12 atoms, 192 k-points, light settings) to 26 s (24 atoms, 128 k-points, light settings) on 16 vCPUs (AMD EPYC), summing to 85 s.", "Our DFT code, r²SCAN relaxation (6 atoms, 384 k-points, spin-polarised, 5 steps): 18 s on 16 vCPUs (AMD EPYC).", "Our DFT code, r²SCAN single point with band energies (6 atoms, 784 k-points, bands at 205 k-points, spin-polarised): 16 s on 16 vCPUs (AMD EPYC).", "Our DFT code, r²SCAN single point with density of states (6 atoms, 216 k-points, 1,728-point k-mesh for the density of states, spin-polarised): 35 s on 4 vCPUs (AMD EPYC).", "Our DFT code, r²SCAN+SOC single point with density of states (6 atoms, 216 k-points, 1,728-point k-mesh for the density of states): 23 s on 16 vCPUs (AMD EPYC).", "Together these used 62 vCPU-minutes."]}}